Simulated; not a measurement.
{"formula": "CsBa2Br5", "space_group": "P2_1/c", "property": "relaxed structure and formation energy", "method": {"name": "r²SCAN+rVV10", "program": "dft", "known_error": "On compounds with a large volume per atom in our tests, it missed measured formation enthalpies by 0.06 eV per atom and volumes by 1.7% on average. Its competing phases and elements may have used any of our builds. Put on one zero, their energies agreed within 0.13 meV per atom in nine of ten, but about one magnetic run in fifty ended in another state."}, "notes": ["A learned potential took the relaxation's first steps, and DFT finished it. No distortion of lower symmetry was looked for, except any that an order of spins or orbitals brings, so the crystal may be unstable against one.", "The hull is built from a list of measured and predicted phases of these elements, in the same method. Most of those were relaxed by a learned potential and then loosely by DFT, which in a few left the potential's cell as it was.", "A label such as Ba1 counts that element's sites, in the structure's order.", "The formation energy is relative to bcc Cs, bcc Ba and solid Br₂.", "Our list of phases has no other structure of this formula, so none was compared.", "The gap of a halide in r²SCAN+rVV10 is typically 25 to 35% too narrow, by our tests."], "structure": {"cell": {"a": 9.981, "b": 8.63, "c": 13.648, "beta": 90.19}, "sites": [["Cs", "4e", 0.0096, 0.0613, 0.3336], ["Ba", "4e", 0.2502, 0.573, 0.4906], ["Ba", "4e", 0.4981, 0.0352, 0.324], ["Br", "4e", 0.0415, 0.1812, 0.077], ["Br", "4e", 0.2728, 0.6887, 0.7217], ["Br", "4e", 0.2822, 0.5436, 0.9987], ["Br", "4e", 0.2847, 0.1611, 0.8089], ["Br", "4e", 0.4589, 0.1674, 0.0946]], "relaxed_in": "r²SCAN+rVV10", "before_relaxation": {"source": "a measured one from the Crystallography Open Database", "space_group": "P2_1/c", "cell": {"a": 9.987, "b": 8.665, "c": 13.816, "beta": 90.2}, "sites": [["Cs", "4e", 0.0097, 0.058, 0.3342], ["Ba", "4e", 0.251, 0.5699, 0.4916], ["Ba", "4e", 0.4995, 0.0299, 0.3238], ["Br", "4e", 0.0386, 0.1778, 0.0782], ["Br", "4e", 0.2738, 0.6911, 0.7198], ["Br", "4e", 0.285, 0.5468, 0.9981], ["Br", "4e", 0.2871, 0.1642, 0.812], ["Br", "4e", 0.4601, 0.1639, 0.0969]]}}, "values": {"formation_energy_eV_per_atom": -2.439, "energy_above_hull_meV_per_atom": 0, "cohesive_energy_eV_per_atom": 4.02, "band_gap_eV": 4.96, "gap_is_direct": true, "least_direct_gap_eV": 4.96, "density_g_per_cm3": 4.56, "volume_Å3_per_atom": 36.74, "magnetic_order": "none", "dimensions_of_bonding": 3, "is_polar": false, "nearest_neighbours_Å": {"Ba–Br": 3.19, "Cs–Br": 3.54}, "neighbours": {"Cs": "9 Br at 3.54 to 4.01 Å", "Ba1": "8 Br (7 at 3.19 to 3.33 and 1 at 4.21 Å)", "Ba2": "8 Br at 3.26 to 3.39 Å", "Br1": "2 Ba at 3.19 and 3.25 Å and 3 Cs (1 at 3.54, 1 at 3.67 and 1 at 4.01 Å)", "Br2": "4 Ba (3 at 3.27 to 3.36 and 1 at 4.21 Å) and 2 Cs at 3.63 and 3.73 Å", "Br3 and Br4": "3 Ba at 3.22 to 3.38 Å and 2 Cs at 3.64 to 4.01 Å", "Br5": "4 Ba at 3.24 to 3.39 Å"}, "lowest_mixture_of_other_formulas": [{"formula": "BaBr2", "space_group": "Pnma", "share_of_atoms": 0.75, "formation_energy_eV_per_atom": -2.556, "structure_is_from": "the Materials Project"}, {"formula": "CsBr", "space_group": "Pm-3m", "share_of_atoms": 0.25, "formation_energy_eV_per_atom": -2.06, "structure_is_from": "the Materials Project"}], "energy_above_that_mixture_meV_per_atom": -7}, "measured": ["Measured at an unlisted temperature: a = 9.987 Å, b = 8.665 Å, c = 13.816 Å and β = 90.20° (Zeitschrift für Kristallographie 211, 255, 1996; COD 8103848). The relaxed volume is 1.7% smaller. In the measured cell, the relaxed fractional coordinates put every atom within 0.06 Å of its measured place.", "Measured on CsBa2Br5 (P21/c): density 4.48 g/cm³ (single crystal, Eu-doped).", "Measured: volume 37.36 Å³/atom (diffraction)."], "notes_on_the_results": {"notes": ["Through its 8 Br, Ba1 shares faces with 2 Ba, edges with 4 Ba, and corners with 4 Ba. Through its 8 Br, Ba2 shares faces with 4 Ba, edges with 3 Ba, and corners with 2 Ba. That count leaves out Cs.", "The relaxed crystal is itself among the listed phases, one from the Materials Project, and the Materials Project or the COD lists a sample in its space group.", "No moments survive from a start with parallel spins.", "The band gap is direct, at Γ."]}, "run_times": {"relaxation_and_ground_state": ["The learned potential PET-MAD, first guess at the structure, which DFT may not use (32 atoms): 11 s on 4 vCPUs (AMD EPYC).", "r²SCAN+rVV10 single point (32 atoms, 8 k-points, spin-polarised): 15 s on 16 vCPUs (AMD EPYC).", "r²SCAN+rVV10 relaxation, 2 runs (32 atoms): 20 s (8 k-points, 5 steps) and 21 s (36 k-points, 2 steps) on 16 vCPUs (AMD EPYC).", "r²SCAN+rVV10 single point with band energies, 2 runs (32 atoms, 8 k-points): 14 s (bands at 5 k-points) and 31 s (bands at 32 k-points) on 16 vCPUs (AMD EPYC).", "Together these used 28 vCPU-minutes."]}}